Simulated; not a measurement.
{"formula": "Sb6O7(SO4)2", "space_group": "Ccc2", "property": "large polarons", "method": {"name": "r²SCAN, by Fröhlich's model and Feynman's solution of it, from the band masses, the Born charges and the vibrations at Γ", "program": "dft", "known_error": "In our tests on six simple semiconductors and halides, the electrons' coupling lay within 20% of the value that follows from measurements in five (listed by Devreese, arXiv:cond-mat/0004497) and was half of it in CuCl (whose measured phonon we took from memory), and holes, edges of d or f bands and compounds of Pb, Bi or Po weren't tested."}, "notes": ["Spin–orbit coupling is left out. Where an edge is made of the levels of Sb, other than s levels, it can change that carrier's mass severalfold, and the other values change with the mass.", "Masses are in electron masses, at the polar phonons' energy from each band edge, and α is the Fröhlich coupling. The model leaves out short-range forces, which can trap a carrier whatever its α.", "Here k is in the reciprocal vectors of the cell that is given.", "The remaining notes are on the crystal's structure and ground state.", "The gap in r²SCAN is typically 20 to 30% too narrow, by our tests."], "values": {"electron_frohlich_coupling": 4.01, "electron_polaron_binding_meV": 195, "electron_polaron_mass_m_e": 3.2, "hole_frohlich_coupling": 12.9, "hole_polaron_binding_meV": null, "hole_polaron_mass_m_e": null, "mean_longitudinal_polar_phonon_meV": 46}, "structure": {"cell": {"a": 12.192, "b": 18.908, "c": 5.911}, "sites": [["Sb", "8d", 0.0905, 0.2084, 0], ["Sb", "8d", 0.1081, 0.0663, 0.366], ["Sb", "8d", 0.1901, 0.4343, 0.9782], ["O", "4a", 0, 0, 0.225], ["O", "8d", 0.0075, 0.1656, 0.2669], ["O", "8d", 0.0566, 0.2863, 0.5877], ["O", "8d", 0.077, 0.414, 0.5368], ["O", "8d", 0.1531, 0.1025, 0.046], ["O", "8d", 0.1906, 0.332, 0.3209], ["O", "8d", 0.2175, 0.3463, 0.7245], ["O", "8d", 0.24, 0.0012, 0.2562], ["S", "8d", 0.1328, 0.3458, 0.5343]], "relaxed_in": "r²SCAN", "starting_structure": "a measured one from the Crystallography Open Database"}, "ground_state": {"method": "r²SCAN", "program": "dft", "energy_above_hull_meV_per_atom": 0, "magnetic_order": "none"}, "notes_on_the_results": {"notes": ["ε∞ is 4.00 and ε₀ is 23.8, and 1/ε∞ − 1/ε₀, as a mean over directions, is 0.207. The longitudinal polar modes that screen most lie between 16 and 127 meV. One mean stands for them only roughly.", "Electrons, at Γ: the conductivity mass is 1.1, and α uses ⟨√m⟩² = 1.1. Summed over the polar modes, α is 4.01, and with a mean phonon of 46 meV the length √(ħ/2mω) is 8.7 Å. The polaron is bound by 195 meV, and its mass is 3.2. With the band's anisotropy, the coupling adds to the polaron's mass, to first order, as α = 4.57 would in a round band. By direction and band, the masses run from about 0.62 to 3.8 or more, so one mass stands for them only roughly. The band is no ellipsoid, and by a rough estimate its warping could change the polaron's mass by a tenth to a fifth.", "Holes, at the zone-boundary point k = (0, 1, 0): the conductivity mass is 16, and α uses ⟨√m⟩² = 11. Summed over the polar modes, α is 12.89, and with a mean phonon of 45 meV the length √(ħ/2mω) is 2.7 Å. The polaron is bound by 931 meV, and its mass is 7100. By direction and band, the masses run from about 6.0 to 18 or more, so one mass stands for them only roughly. The polaron's binding and mass count as no value, since so strongly coupled a carrier may well trap itself and hop, which a large polaron's model doesn't describe.", "Each band within 0.12 eV of an edge is calculated out to 0.4 Å⁻¹ from it, and interpolated smoothly between the calculated directions. The conductivity mass is from the carriers' mean squared speed in those bands, by Boltzmann's weights. Their kT is set to two fifths of the phonons' energy, so that a parabolic band's current would be carried at that energy.", "For the coupling and the range of masses, a band is taken as a parabola in each direction, which understates α and the polaron's mass where it flattens further out. Where it doesn't reach the phonons' energy, the parabola is fitted where it comes nearest to that, and is rough. In the coupling, a split-off band counts by its Boltzmann factor at 300 K, or is left out if it's over 0.04 eV away and flat in some direction. A polaron's mass is the conductivity mass times the factor that Feynman's whole solution gives for the ellipsoid that best fits its band."]}, "run_times": {"this_property": ["r²SCAN DFPT Γ-point phonons, permittivity and Born charges with their ground state (46 atoms, 16 k-points, further k-points of its own for the field's response): 2.5 min on 16 vCPUs (AMD EPYC).", "r²SCAN single point with band energies, 2 runs (46 atoms, 16 k-points, bands at 56 k-points): 41 to 76 s each on 16 vCPUs.", "Together these used 72 vCPU-minutes."]}}